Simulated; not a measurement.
{"formula": "TiNb2Se2S4", "space_group": "R3m", "property": "orbital make-up of the electronic states", "method": {"name": "r²SCAN+rVV10, with Löwdin's projections of the states", "program": "our DFT code", "known_error": "In our tests on 61 crystals, our DFT code and VASP agreed within 0.05 eV on a centre and 1 point on a share nine times in ten, but another choice of orbitals often changes a share by 10 to 60% of itself, and typically moves a centre by 0.1 eV, or by 0.3 for an early metal's d and 0.7 for a metal's p."}, "notes": ["Our DFT code projects the states on free atoms' orbitals, made orthogonal by Löwdin's method, and our own script averages over energy, so counts and shares are approximate.", "A shell's centre is the mean energy of the middle 80% of its filled states, over all its element's atoms, and its marks are the means around their 10% and 90% points. Its count includes its share of the bonds, so a formally empty shell has one too.", "Energies are from the Fermi level, and states are counted down to −17 eV. A shell may have gaps between its marks, so its centre is a mean and needn't be a level. Weight in a distant band can pull a mark far out, and the centre too.", "Densities of states are of both spins, and are converged to about 5%, except beside narrow peaks and in dips. Those at the Fermi level are averaged over about 0.1 eV, so beside a steep edge they take in its tail.", "The rest of the states lies in shells that aren't named, such as most elements' outer s, or in no orbital, as between the atoms. Most metals' empty p shells aren't projected on, so their neighbours' counts and shares take in part of that weight.", "These states are calculated without spin–orbit coupling, which would split Se 4p.", "The remaining notes are on the crystal's structure and ground state.", "r²SCAN+rVV10 can give a metal moments that are too large, or that the real one lacks, and can choose the wrong order."], "caution": "The crystal's structure or ground state is in some doubt; see the notes after the results.", "structure": {"cell": {"a": 3.385, "c": 56.113}, "sites": [["Ti", "3a", 0, 0, 0], ["Nb", "3a", 0, 0, 0.2208], ["Nb", "3a", 0, 0, 0.7783], ["Se", "3a", 0, 0, 0.3044], ["Se", "3a", 0, 0, 0.3623], ["S", "3a", 0, 0, 0.0841], ["S", "3a", 0, 0, 0.1392], ["S", "3a", 0, 0, 0.86], ["S", "3a", 0, 0, 0.9151]], "relaxed_in": "r²SCAN+rVV10", "starting_structure": "a calculated one from the Alexandria database"}, "values": {"filled_shells": {"Ti 3d": {"electrons_per_atom": 2.7, "centre_eV": -2.34, "lower_mark_eV": null, "upper_mark_eV": -0.9}, "Nb 4d": {"electrons_per_atom": 3.9, "centre_eV": null, "lower_mark_eV": null, "upper_mark_eV": -0.7}, "Se 4p": {"electrons_per_atom": 4.4, "centre_eV": -2.6, "lower_mark_eV": -4.6, "upper_mark_eV": -0.9}, "S 3p": {"electrons_per_atom": 4.4, "centre_eV": -3.19, "lower_mark_eV": -5.1, "upper_mark_eV": -1.4}}, "states_at_the_fermi_level_per_eV_per_atom": 0.33, "mean_states_per_eV_per_atom_in_ranges_from_the_fermi_level": {"−1.5 to 0 eV": 0.56, "−0.3 to 0 eV": 0.16, "0 to 0.3 eV": 0.44, "0 to 1.5 eV": 0.3}, "shares_at_the_fermi_level_percent": {"Nb 4d": 75, "S 3p": 17, "Se 4p": 1, "Ti 3d": 1, "the rest": 6}, "states_at_the_fermi_level_per_eV_per_atom_of_its_element": {"Ti 3d": 0.036, "Nb 4d": 1.1, "Se 4p": 0.018, "S 3p": 0.13}}, "ground_state": {"method": "r²SCAN+rVV10", "program": "our DFT code", "energy_above_hull_meV_per_atom": 78, "magnetic_order": "ferromagnetic", "kind_of_order_is_decided_in_this_method": false}, "notes_on_the_results": {"notes": ["Part of Nb 4d lies far down, among the s bands, which pull its lower mark down to −9.2 eV, and can pull its centre too, which comes out at −3.33 eV, so neither is given as a value.", "Part of Ti 3d lies far down, among the s bands, which pull its lower mark down to −6.9 eV, so that isn't given as a value.", "Within 1.5 eV of the Fermi level the density of states, per eV and atom and averaged over about 0.1 eV, is highest (1.06) at −1.15 eV. Within 1.5 eV of the Fermi level it is lowest (0.063) at the upper end of that range.", "The remaining notes are on the crystal's structure and ground state.", "The crystal's relaxation began in space group P3m1 with 9 atoms in the primitive cell, and didn't keep that symmetry.", "The magnetic order is undecided, since the lowest states are too close to rank with confidence."]}, "run_times": {"this_property": ["Our DFT code, r²SCAN+rVV10 single point with density of states (36 atoms, 363 k-points, 2,166-point k-mesh for the density of states, spin-polarised): 1.9 h on 16 vCPUs (AMD EPYC)."]}}